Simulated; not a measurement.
{"material": "monolayer HfS₂ on CoSi₂(110)", "family": "contacts to monolayer semiconductors", "design": {"channel": "HfS2", "contact": "CoSi2", "face": "(110)"}, "system": "monolayer HfS₂ on CoSi₂(110)", "channel": "HfS₂", "contact": "CoSi₂", "contact_structure": "fluorite", "contact_face": "(110)", "method": "One unstrained sheet on a slab of the contact, relaxed in r²SCAN+rVV10 by our DFT code, with 0.1 eV of Gaussian smearing, from a structure that the learned potential PET-MAD had chosen and relaxed. The free sheet's HSE06 band edges, with spin–orbit shifts from r²SCAN in VASP, are placed by the electrostatic potential at the sheet's innermost atoms. The values are the cells' weighted mean.", "check_against_measurements": {"summary": "Against published spectra of 18 monolayers on clean conductors (such as those of Bruix et al.), hole barriers were 0.20 eV off (root mean square, and 0.64 at worst), and the change from one channel to another 0.13 eV off, while three monolayer transistors' electron barriers (Xing et al. and Liu et al.) were 0.16 to 0.63 eV under the calculated ones. The change from one contact to another is much less sure: in those spectra it was 0.23 eV off, no better than predicting no change (0.20), and in devices, mostly of thicker flakes that were calculated as one sheet, it was 0.34 eV off against 0.42, a gain that rests on one laboratory's series, with only 5 of 14 large calculated changes measured at half their size or more. One more measured contact gave no result, as its relaxation didn't settle. A later comparison, with one spectrum each of MoSSe, WSSe, PtTe₂, phosphorene, arsenene and PbI₂ (such as that of Sakano et al.), was worse: their hole barriers were 0.38 eV off (0.73 for phosphorene), and a change of channel 0.41 eV, against 0.73 for predicting none. Beyond those, only the dichalcogenides of Mo and W, PtSe₂, InSe and GaSe were compared. The other properties, the metallic compounds and most of the other contacts weren't.", "properties": {"electron barrier": {"bar": "missed, with an error of 0.23 eV in a change of contact in spectra, against 0.20 for predicting no change, though it met the bar in devices and, over all the spectra, for a change of channel", "least_change_taken_as_resolved": "0.45 eV"}, "hole barrier": {"bar": "missed, with an error of 0.23 eV in a change of contact in spectra, against 0.20 for predicting no change, though it met the bar in devices and, over all the spectra, for a change of channel", "least_change_taken_as_resolved": "0.45 eV"}}, "failed": {"a barrier's change between two contacts, against spectra": "an error in a change of 0.23 eV, against a bar of 0.40 and 0.20 for predicting no change, though it beat that against devices"}}, "limits": "This is an ideal, clean and static contact to an undoped sheet, unlike a metal that is evaporated straight onto one. The free sheet's edges are moved rigidly, which leaves out the contact's screening of the gap and the mixing of their states. Barriers read from transistors can be far lower. Only pure Fe, Co and Ni have spin, and no charge density wave is looked for, though a contact's free top layer can relax into one. The sheet can shift one thin slab's work function by up to about 0.3 eV.", "caution": "Some of these results are doubtful; see the notes after them.", "definitions": "The electron barrier is the sheet's conduction edge less the Fermi level, and the hole barrier the Fermi level less its valence edge. The spacing is between the two facing planes of atoms. The work of separation parts the two without letting either relax.", "free_sheet": {"structure": "1T", "lattice_A": [3.633, 3.633], "ionisation_energy_eV": 6.946, "electron_affinity_eV": 4.893}, "values": {"electron_barrier_eV": 0.36, "hole_barrier_eV": 1.693, "work_function_of_slab_underside_eV": 5.054, "vacuum_level_change_on_adding_sheet_eV": 0.116, "rigid_work_of_separation_J_per_m2": 0.537, "spacing_between_outer_planes_A": 2.786}, "cells": [{"contact_thickness": "5 planes", "contact_strains": [-0.0118, -0.0318], "area_A2": 114.32, "weight": 0.5, "values": {"electron_barrier_eV": 0.36, "hole_barrier_eV": 1.693, "work_function_of_slab_underside_eV": 5.056, "vacuum_level_change_on_adding_sheet_eV": 0.11, "rigid_work_of_separation_J_per_m2": 0.535, "spacing_between_outer_planes_A": 2.776}, "largest_force_eV_per_A": 0.025, "structure_from_learned_potential": {"cell_A": [[0.0, 6.293, 0.0], [-18.166, 0.0, 0.0], [0.0, 0.0, 27.587]], "symbols": ["Hf", "S", "S", "Hf", "S", "S", "Hf", "S", "S", "Hf", "S", "S", "Hf", "S", "S", "Hf", "S", "S", "Hf", "S", "S", "Hf", "S", "S", "Hf", "S", "S", "Hf", "S", "S", "Si", "Si", "Si", "Si", "Si", "Si", "Co", "Co", "Co", "Co", "Co", "Co", "Si", "Si", "Si", "Si", "Si", "Si", "Si", "Si", "Si", "Si", "Si", "Si", "Co", "Co", "Co", "Co", "Co", "Co", "Si", "Si", "Si", "Si", "Si", "Si", "Si", "Si", "Si", "Si", "Si", "Si", "Co", "Co", "Co", "Co", "Co", "Co", "Si", "Si", "Si", "Si", "Si", "Si", "Si", "Si", "Si", "Si", "Si", "Si", "Co", "Co", "Co", "Co", "Co", "Co", "Si", "Si", "Si", "Si", "Si", "Si", "Si", "Si", "Si", "Si", "Si", "Si", "Co", "Co", "Co", "Co", "Co", "Co", "Si", "Si", "Si", "Si", "Si", "Si"], "positions_A": [[-14.43, -0.022, 18.496], [-14.417, 2.093, 19.868], [-12.541, 1.115, 16.986], [-16.236, 3.108, 18.424], [-16.191, 5.164, 19.923], [-14.413, 4.189, 17.09], [-10.729, 0.07, 18.62], [-10.918, 2.131, 20.07], [-8.778, 1.093, 17.44], [-12.579, 3.185, 18.481], [-12.618, 5.269, 19.918], [-10.535, 4.248, 17.136], [-7.138, 0.018, 19.105], [-7.254, 2.138, 20.506], [-5.312, 1.079, 17.72], [-8.918, 3.174, 18.901], [-9.14, 5.294, 20.285], [-7.025, 4.232, 17.634], [-3.514, -0.013, 19.119], [-3.414, 2.104, 20.527], [-1.871, 1.035, 17.468], [-5.324, 3.158, 19.189], [-5.337, 5.279, 20.587], [-3.6, 4.197, 17.651], [0.066, -0.051, 18.657], [0.294, 2.048, 20.045], [1.859, 0.898, 16.977], [-1.729, 3.104, 18.938], [-1.527, 5.223, 20.324], [-0.124, 4.136, 17.138], [-3.009, 4.264, 14.596], [-0.042, 0.054, 14.544], [-6.068, 2.14, 14.577], [-12.172, 4.222, 14.556], [-9.102, 0.024, 14.567], [-15.112, 2.187, 14.54], [-0.698, 4.194, 14.786], [-15.92, 0.075, 14.741], [-3.772, 2.112, 14.605], [-9.898, 4.19, 14.787], [-6.821, -0.023, 14.607], [-12.834, 2.022, 14.75], [-1.487, 2.064, 14.579], [-16.587, 4.178, 14.564], [-4.526, -0.044, 14.58], [-10.554, 2.044, 14.543], [-7.588, 4.12, 14.602], [-13.64, -0.092, 14.546], [-3.028, 1.049, 12.75], [-18.166, 3.146, 12.75], [-6.055, 5.244, 12.75], [-12.111, 1.049, 12.75], [-9.083, 3.146, 12.75], [-15.138, 5.244, 12.75], [-0.757, 1.049, 12.65], [-15.895, 3.146, 12.65], [-3.785, 5.244, 12.65], [-9.84, 1.049, 12.65], [-6.812, 3.146, 12.65], [-12.868, 5.244, 12.65], [-1.514, 5.244, 12.75], [-16.652, 1.049, 12.75], [-4.542, 3.146, 12.75], [-10.597, 5.244, 12.75], [-7.569, 1.049, 12.75], [-13.625, 3.146, 12.75], [-3.028, 4.195, 10.793], [-18.166, 6.293, 10.793], [-6.055, 2.098, 10.793], [-12.111, 4.195, 10.793], [-9.083, 6.293, 10.793], [-15.138, 2.098, 10.793], [-0.757, 4.195, 10.821], [-15.895, 0.0, 10.821], [-3.785, 2.098, 10.821], [-9.84, 4.195, 10.821], [-6.812, 0.0, 10.821], [-12.868, 2.098, 10.821], [-1.514, 2.098, 10.793], [-16.652, 4.195, 10.793], [-4.542, 0.0, 10.793], [-10.597, 2.098, 10.793], [-7.569, 4.195, 10.793], [-13.625, 6.293, 10.793], [-3.028, 1.049, 8.879], [-18.166, 3.146, 8.879], [-6.055, 5.244, 8.879], [-12.111, 1.049, 8.879], [-9.083, 3.146, 8.879], [-15.138, 5.244, 8.879], [-0.757, 1.049, 8.922], [-15.895, 3.146, 8.922], [-3.785, 5.244, 8.922], [-9.84, 1.049, 8.922], [-6.812, 3.146, 8.922], [-12.868, 5.244, 8.922], [-1.514, 5.244, 8.879], [-16.652, 1.049, 8.879], [-4.542, 3.146, 8.879], [-10.597, 5.244, 8.879], [-7.569, 1.049, 8.879], [-13.625, 3.146, 8.879], [-3.028, 4.195, 7.035], [-18.166, 0.0, 7.035], [-6.055, 2.098, 7.035], [-12.111, 4.195, 7.035], [-9.083, 0.0, 7.035], [-15.138, 2.098, 7.035], [-0.757, 4.195, 7.0], [-15.895, 0.0, 7.0], [-3.785, 2.098, 7.0], [-9.84, 4.195, 7.0], [-6.812, 0.0, 7.0], [-12.868, 2.098, 7.0], [-1.514, 2.098, 7.035], [-16.652, 4.195, 7.035], [-4.542, 0.0, 7.035], [-10.597, 2.098, 7.035], [-7.569, 4.195, 7.035], [-13.625, 0.0, 7.035]]}, "structure_after_dft": {"cell_A": [[0.0, 6.293, 0.0], [-18.166, 0.0, 0.0], [0.0, 0.0, 27.587]], "symbols": ["Hf", "S", "S", "Hf", "S", "S", "Hf", "S", "S", "Hf", "S", "S", "Hf", "S", "S", "Hf", "S", "S", "Hf", "S", "S", "Hf", "S", "S", "Hf", "S", "S", "Hf", "S", "S", "Si", "Si", "Si", "Si", "Si", "Si", "Co", "Co", "Co", "Co", "Co", "Co", "Si", "Si", "Si", "Si", "Si", "Si", "Si", "Si", "Si", "Si", "Si", "Si", "Co", "Co", "Co", "Co", "Co", "Co", "Si", "Si", "Si", "Si", "Si", "Si", "Si", "Si", "Si", "Si", "Si", "Si", "Co", "Co", "Co", "Co", "Co", "Co", "Si", "Si", "Si", "Si", "Si", "Si", "Si", "Si", "Si", "Si", "Si", "Si", "Co", "Co", "Co", "Co", "Co", "Co", "Si", "Si", "Si", "Si", "Si", "Si", "Si", "Si", "Si", "Si", "Si", "Si", "Co", "Co", "Co", "Co", "Co", "Co", "Si", "Si", "Si", "Si", "Si", "Si"], "positions_A": [[-14.404, -0.002, 18.532], [-14.436, 2.108, 19.908], [-12.496, 1.154, 17.068], [-16.212, 3.124, 18.384], [-16.18, 5.166, 19.916], [-14.318, 4.206, 17.142], [-10.728, 0.074, 18.69], [-10.878, 2.138, 20.163], [-8.758, 1.113, 17.53], [-12.566, 3.198, 18.61], [-12.606, 5.305, 20.01], [-10.537, 4.245, 17.238], [-7.122, 0.034, 19.185], [-7.22, 2.158, 20.578], [-5.314, 1.09, 17.774], [-8.913, 3.194, 18.973], [-9.118, 5.306, 20.36], [-7.016, 4.257, 17.707], [-3.494, -0.007, 19.157], [-3.388, 2.119, 20.56], [-1.875, 1.046, 17.498], [-5.306, 3.161, 19.237], [-5.303, 5.29, 20.642], [-3.599, 4.214, 17.69], [0.098, -0.037, 18.659], [0.319, 2.074, 20.034], [1.903, 0.897, 16.99], [-1.701, 3.115, 18.95], [-1.496, 5.236, 20.34], [-0.132, 4.157, 17.152], [-3.024, 4.28, 14.585], [-0.046, 0.063, 14.514], [-6.069, 2.136, 14.57], [-12.183, 4.234, 14.535], [-9.119, 0.037, 14.554], [-15.112, 2.207, 14.537], [-0.702, 4.201, 14.797], [-15.93, 0.077, 14.732], [-3.769, 2.119, 14.592], [-9.903, 4.187, 14.786], [-6.837, -0.033, 14.603], [-12.824, 2.032, 14.737], [-1.486, 2.057, 14.554], [-16.566, 4.164, 14.555], [-4.536, -0.04, 14.561], [-10.538, 2.022, 14.533], [-7.577, 4.092, 14.586], [-13.645, -0.085, 14.521], [-3.028, 1.049, 12.732], [-18.166, 3.146, 12.732], [-6.055, 5.244, 12.732], [-12.111, 1.049, 12.732], [-9.083, 3.146, 12.732], [-15.138, 5.244, 12.732], [-0.757, 1.049, 12.627], [-15.895, 3.146, 12.627], [-3.785, 5.244, 12.627], [-9.84, 1.049, 12.627], [-6.812, 3.146, 12.627], [-12.868, 5.244, 12.627], [-1.514, 5.244, 12.732], [-16.652, 1.049, 12.732], [-4.542, 3.146, 12.732], [-10.597, 5.244, 12.732], [-7.569, 1.049, 12.732], [-13.625, 3.146, 12.732], [-3.028, 4.195, 10.774], [-18.166, 6.293, 10.774], [-6.055, 2.098, 10.774], [-12.111, 4.195, 10.774], [-9.083, 6.293, 10.774], [-15.138, 2.098, 10.774], [-0.757, 4.195, 10.801], [-15.895, 0.0, 10.801], [-3.785, 2.098, 10.801], [-9.84, 4.195, 10.801], [-6.812, 0.0, 10.801], [-12.868, 2.098, 10.801], [-1.514, 2.098, 10.774], [-16.652, 4.195, 10.774], [-4.542, 0.0, 10.774], [-10.597, 2.098, 10.774], [-7.569, 4.195, 10.774], [-13.625, 6.293, 10.774], [-3.028, 1.049, 8.868], [-18.166, 3.146, 8.868], [-6.055, 5.244, 8.868], [-12.111, 1.049, 8.868], [-9.083, 3.146, 8.868], [-15.138, 5.244, 8.868], [-0.757, 1.049, 8.902], [-15.895, 3.146, 8.902], [-3.785, 5.244, 8.902], [-9.84, 1.049, 8.902], [-6.812, 3.146, 8.902], [-12.868, 5.244, 8.902], [-1.514, 5.244, 8.868], [-16.652, 1.049, 8.868], [-4.542, 3.146, 8.868], [-10.597, 5.244, 8.868], [-7.569, 1.049, 8.868], [-13.625, 3.146, 8.868], [-3.028, 4.195, 7.025], [-18.166, 0.0, 7.025], [-6.055, 2.098, 7.025], [-12.111, 4.195, 7.025], [-9.083, 0.0, 7.025], [-15.138, 2.098, 7.025], [-0.757, 4.195, 6.97], [-15.895, 0.0, 6.97], [-3.785, 2.098, 6.97], [-9.84, 4.195, 6.97], [-6.812, 0.0, 6.97], [-12.868, 2.098, 6.97], [-1.514, 2.098, 7.025], [-16.652, 4.195, 7.025], [-4.542, 0.0, 7.025], [-10.597, 2.098, 7.025], [-7.569, 4.195, 7.025], [-13.625, 0.0, 7.025]]}}, {"contact_thickness": "6 planes", "contact_strains": [-0.0118, -0.0318], "area_A2": 114.32, "weight": 0.5, "values": {"electron_barrier_eV": 0.36, "hole_barrier_eV": 1.693, "work_function_of_slab_underside_eV": 5.053, "vacuum_level_change_on_adding_sheet_eV": 0.123, "rigid_work_of_separation_J_per_m2": 0.538, "spacing_between_outer_planes_A": 2.795}, "largest_force_eV_per_A": 0.032, "structure_from_learned_potential": {"cell_A": [[0.0, 6.293, 0.0], [-18.166, 0.0, 0.0], [0.0, 0.0, 29.538]], "symbols": ["Hf", "S", "S", "Hf", "S", "S", "Hf", "S", "S", "Hf", "S", "S", "Hf", "S", "S", "Hf", "S", "S", "Hf", "S", "S", "Hf", "S", "S", "Hf", "S", "S", "Hf", "S", "S", "Si", "Si", "Si", "Si", "Si", "Si", "Co", "Co", "Co", "Co", "Co", "Co", "Si", "Si", "Si", "Si", "Si", "Si", "Si", "Si", "Si", "Si", "Si", "Si", "Co", "Co", "Co", "Co", "Co", "Co", "Si", "Si", "Si", "Si", "Si", "Si", "Si", "Si", "Si", "Si", "Si", "Si", "Co", "Co", "Co", "Co", "Co", "Co", "Si", "Si", "Si", "Si", "Si", "Si", "Si", "Si", "Si", "Si", "Si", "Si", "Co", "Co", "Co", "Co", "Co", "Co", "Si", "Si", "Si", "Si", "Si", "Si", "Si", "Si", "Si", "Si", "Si", "Si", "Co", "Co", "Co", "Co", "Co", "Co", "Si", "Si", "Si", "Si", "Si", "Si", "Co", "Co", "Co", "Co", "Co", "Co", "Si", "Si", "Si", "Si", "Si", "Si", "Si", "Si", "Si", "Si", "Si", "Si"], "positions_A": [[-14.976, 5.271, 20.839], [-15.205, 7.391, 22.222], [-13.079, 6.333, 19.583], [-16.786, 8.457, 20.549], [-16.982, 10.52, 21.996], [-14.828, 9.482, 19.384], [-11.382, 5.257, 21.139], [-11.395, 7.379, 22.538], [-9.66, 6.296, 19.602], [-13.195, 8.411, 21.055], [-13.316, 10.532, 22.453], [-11.37, 9.471, 19.668], [-7.788, 5.201, 20.883], [-7.582, 7.319, 22.269], [-6.184, 6.23, 19.08], [-9.571, 8.378, 21.069], [-9.471, 10.496, 22.476], [-7.933, 9.424, 19.417], [-4.13, 5.198, 20.366], [-4.08, 7.258, 21.86], [-2.316, 6.277, 19.019], [-5.992, 8.336, 20.597], [-5.764, 10.435, 21.989], [-4.206, 9.282, 18.915], [-0.474, 5.277, 20.397], [-0.509, 7.358, 21.841], [1.581, 6.341, 19.065], [-2.323, 8.36, 20.422], [-2.304, 10.475, 21.797], [-0.435, 9.498, 18.913], [-3.013, 4.288, 16.466], [-0.064, 0.035, 16.483], [-6.107, 2.162, 16.476], [-12.131, 4.251, 16.507], [-9.075, 0.079, 16.527], [-15.167, 2.132, 16.497], [-0.725, 4.12, 16.686], [-15.952, -0.007, 16.724], [-3.811, 2.17, 16.682], [-9.827, 4.21, 16.55], [-6.754, -0.0, 16.724], [-12.877, 2.078, 16.552], [-1.521, 1.997, 16.474], [-16.602, 4.129, 16.475], [-4.474, -0.03, 16.492], [-10.574, 2.045, 16.508], [-7.534, 4.153, 16.508], [-13.633, -0.08, 16.528], [-3.028, 1.049, 14.698], [-18.166, 3.146, 14.698], [-6.055, 5.244, 14.698], [-12.111, 1.049, 14.698], [-9.083, 3.146, 14.698], [-15.138, 5.244, 14.698], [-0.757, 1.049, 14.55], [-15.895, 3.146, 14.55], [-3.785, 5.244, 14.55], [-9.84, 1.049, 14.55], [-6.812, 3.146, 14.55], [-12.868, 5.244, 14.55], [-1.514, 5.244, 14.698], [-16.652, 1.049, 14.698], [-4.542, 3.146, 14.698], [-10.597, 5.244, 14.698], [-7.569, 1.049, 14.698], [-13.625, 3.146, 14.698], [-3.028, 4.195, 12.688], [-18.166, 6.293, 12.688], [-6.055, 2.098, 12.688], [-12.111, 4.195, 12.688], [-9.083, 6.293, 12.688], [-15.138, 2.098, 12.688], [-0.757, 4.195, 12.794], [-15.895, 0.0, 12.794], [-3.785, 2.098, 12.794], [-9.84, 4.195, 12.794], [-6.812, 0.0, 12.794], [-12.868, 2.098, 12.794], [-1.514, 2.098, 12.688], [-16.652, 4.195, 12.688], [-4.542, 0.0, 12.688], [-10.597, 2.098, 12.688], [-7.569, 4.195, 12.688], [-13.625, 6.293, 12.688], [-3.028, 1.049, 10.862], [-18.166, 3.146, 10.862], [-6.055, 5.244, 10.862], [-12.111, 1.049, 10.862], [-9.083, 3.146, 10.862], [-15.138, 5.244, 10.862], [-0.757, 1.049, 10.767], [-15.895, 3.146, 10.767], [-3.785, 5.244, 10.767], [-9.84, 1.049, 10.767], [-6.812, 3.146, 10.767], [-12.868, 5.244, 10.767], [-1.514, 5.244, 10.862], [-16.652, 1.049, 10.862], [-4.542, 3.146, 10.862], [-10.597, 5.244, 10.862], [-7.569, 1.049, 10.862], [-13.625, 3.146, 10.862], [-3.028, 4.195, 8.872], [-18.166, 0.0, 8.872], [-6.055, 2.098, 8.872], [-12.111, 4.195, 8.872], [-9.083, 0.0, 8.872], [-15.138, 2.098, 8.872], [-0.757, 4.195, 8.98], [-15.895, 0.0, 8.98], [-3.785, 2.098, 8.98], [-9.84, 4.195, 8.98], [-6.812, 0.0, 8.98], [-12.868, 2.098, 8.98], [-1.514, 2.098, 8.872], [-16.652, 4.195, 8.872], [-4.542, 0.0, 8.872], [-10.597, 2.098, 8.872], [-7.569, 4.195, 8.872], [-13.625, 0.0, 8.872], [-0.757, 1.049, 7.0], [-15.895, 3.146, 7.0], [-3.785, 5.244, 7.0], [-9.84, 1.049, 7.0], [-6.812, 3.146, 7.0], [-12.868, 5.244, 7.0], [-1.514, 5.244, 7.067], [-16.652, 1.049, 7.067], [-4.542, 3.146, 7.067], [-10.597, 5.244, 7.067], [-7.569, 1.049, 7.067], [-13.625, 3.146, 7.067], [-3.028, 1.049, 7.067], [-18.166, 3.146, 7.067], [-6.055, 5.244, 7.067], [-12.111, 1.049, 7.067], [-9.083, 3.146, 7.067], [-15.138, 5.244, 7.067]]}, "structure_after_dft": {"cell_A": [[0.0, 6.293, 0.0], [-18.166, 0.0, 0.0], [0.0, 0.0, 29.538]], "symbols": ["Hf", "S", "S", "Hf", "S", "S", "Hf", "S", "S", "Hf", "S", "S", "Hf", "S", "S", "Hf", "S", "S", "Hf", "S", "S", "Hf", "S", "S", "Hf", "S", "S", "Hf", "S", "S", "Si", "Si", "Si", "Si", "Si", "Si", "Co", "Co", "Co", "Co", "Co", "Co", "Si", "Si", "Si", "Si", "Si", "Si", "Si", "Si", "Si", "Si", "Si", "Si", "Co", "Co", "Co", "Co", "Co", "Co", "Si", "Si", "Si", "Si", "Si", "Si", "Si", "Si", "Si", "Si", "Si", "Si", "Co", "Co", "Co", "Co", "Co", "Co", "Si", "Si", "Si", "Si", "Si", "Si", "Si", "Si", "Si", "Si", "Si", "Si", "Co", "Co", "Co", "Co", "Co", "Co", "Si", "Si", "Si", "Si", "Si", "Si", "Si", "Si", "Si", "Si", "Si", "Si", "Co", "Co", "Co", "Co", "Co", "Co", "Si", "Si", "Si", "Si", "Si", "Si", "Co", "Co", "Co", "Co", "Co", "Co", "Si", "Si", "Si", "Si", "Si", "Si", "Si", "Si", "Si", "Si", "Si", "Si"], "positions_A": [[-14.974, 5.288, 20.911], [-15.175, 7.398, 22.302], [-13.077, 6.35, 19.644], [-16.791, 8.46, 20.634], [-16.935, 10.524, 22.109], [-14.823, 9.498, 19.469], [-11.367, 5.254, 21.172], [-11.365, 7.382, 22.578], [-9.656, 6.305, 19.631], [-13.184, 8.42, 21.121], [-13.28, 10.542, 22.514], [-11.373, 9.474, 19.71], [-7.76, 5.207, 20.894], [-7.56, 7.327, 22.286], [-6.186, 6.25, 19.103], [-9.551, 8.377, 21.096], [-9.451, 10.503, 22.5], [-7.929, 9.43, 19.444], [-4.104, 5.215, 20.352], [-4.072, 7.26, 21.874], [-2.222, 6.292, 19.092], [-5.957, 8.348, 20.609], [-5.747, 10.458, 21.989], [-4.158, 9.289, 18.948], [-0.458, 5.29, 20.554], [-0.5, 7.395, 21.957], [1.566, 6.337, 19.181], [-2.297, 8.384, 20.476], [-2.324, 10.489, 21.863], [-0.392, 9.537, 19.018], [-3.009, 4.301, 16.461], [-0.066, 0.038, 16.457], [-6.098, 2.16, 16.437], [-12.124, 4.235, 16.486], [-9.078, 0.08, 16.502], [-15.174, 2.133, 16.474], [-0.719, 4.132, 16.672], [-15.953, -0.009, 16.719], [-3.815, 2.168, 16.669], [-9.824, 4.214, 16.534], [-6.759, 0.007, 16.731], [-12.891, 2.07, 16.544], [-1.531, 2.015, 16.442], [-16.6, 4.124, 16.455], [-4.459, -0.035, 16.478], [-10.589, 2.056, 16.48], [-7.539, 4.157, 16.474], [-13.632, -0.095, 16.502], [-3.028, 1.049, 14.669], [-18.166, 3.146, 14.669], [-6.055, 5.244, 14.669], [-12.111, 1.049, 14.669], [-9.083, 3.146, 14.669], [-15.138, 5.244, 14.669], [-0.757, 1.049, 14.55], [-15.895, 3.146, 14.55], [-3.785, 5.244, 14.55], [-9.84, 1.049, 14.55], [-6.812, 3.146, 14.55], [-12.868, 5.244, 14.55], [-1.514, 5.244, 14.669], [-16.652, 1.049, 14.669], [-4.542, 3.146, 14.669], [-10.597, 5.244, 14.669], [-7.569, 1.049, 14.669], [-13.625, 3.146, 14.669], [-3.028, 4.195, 12.683], [-18.166, 6.293, 12.683], [-6.055, 2.098, 12.683], [-12.111, 4.195, 12.683], [-9.083, 6.293, 12.683], [-15.138, 2.098, 12.683], [-0.757, 4.195, 12.751], [-15.895, 0.0, 12.751], [-3.785, 2.098, 12.751], [-9.84, 4.195, 12.751], [-6.812, 0.0, 12.751], [-12.868, 2.098, 12.751], [-1.514, 2.098, 12.683], [-16.652, 4.195, 12.683], [-4.542, 0.0, 12.683], [-10.597, 2.098, 12.683], [-7.569, 4.195, 12.683], [-13.625, 6.293, 12.683], [-3.028, 1.049, 10.833], [-18.166, 3.146, 10.833], [-6.055, 5.244, 10.833], [-12.111, 1.049, 10.833], [-9.083, 3.146, 10.833], [-15.138, 5.244, 10.833], [-0.757, 1.049, 10.78], [-15.895, 3.146, 10.78], [-3.785, 5.244, 10.78], [-9.84, 1.049, 10.78], [-6.812, 3.146, 10.78], [-12.868, 5.244, 10.78], [-1.514, 5.244, 10.833], [-16.652, 1.049, 10.833], [-4.542, 3.146, 10.833], [-10.597, 5.244, 10.833], [-7.569, 1.049, 10.833], [-13.625, 3.146, 10.833], [-3.028, 4.195, 8.879], [-18.166, 0.0, 8.879], [-6.055, 2.098, 8.879], [-12.111, 4.195, 8.879], [-9.083, 0.0, 8.879], [-15.138, 2.098, 8.879], [-0.757, 4.195, 8.944], [-15.895, 0.0, 8.944], [-3.785, 2.098, 8.944], [-9.84, 4.195, 8.944], [-6.812, 0.0, 8.944], [-12.868, 2.098, 8.944], [-1.514, 2.098, 8.879], [-16.652, 4.195, 8.879], [-4.542, 0.0, 8.879], [-10.597, 2.098, 8.879], [-7.569, 4.195, 8.879], [-13.625, 0.0, 8.879], [-0.757, 1.049, 6.974], [-15.895, 3.146, 6.974], [-3.785, 5.244, 6.974], [-9.84, 1.049, 6.974], [-6.812, 3.146, 6.974], [-12.868, 5.244, 6.974], [-1.514, 5.244, 7.067], [-16.652, 1.049, 7.067], [-4.542, 3.146, 7.067], [-10.597, 5.244, 7.067], [-7.569, 1.049, 7.067], [-13.625, 3.146, 7.067], [-3.028, 1.049, 7.067], [-18.166, 3.146, 7.067], [-6.055, 5.244, 7.067], [-12.111, 1.049, 7.067], [-9.083, 3.146, 7.067], [-15.138, 5.244, 7.067]]}}], "notes_on_the_results": {"notes": ["in the first cell, the atoms of the sheet's lowest plane lie from 2.39 to 3.17 Å over the contact's top plane, and the barriers are means over places that differ by up to 0.22 eV", "in the second cell, the atoms of the sheet's lowest plane lie from 2.42 to 3.18 Å over the contact's top plane, and the barriers are means over places that differ by up to 0.21 eV", "some of the sheet's atoms lie about a bond's length from the contact's, so mixed states may lie in its gap"]}, "run_times": ["starting structure from the learned potential PET-MAD, 2 runs (120 to 138 atoms): 73 to 75 s each on 16 vCPUs (Intel Xeon).", "r²SCAN+rVV10 relaxation in our DFT code, 2 runs (120 to 138 atoms): 323 to 810 s each on 60 vCPUs (AMD EPYC, Intel Xeon).", "r²SCAN+rVV10 single point in our DFT code, 2 runs (120 to 138 atoms): 182 to 232 s each on 60 vCPUs (Intel Xeon).", "r²SCAN+rVV10 single points on the whole and its two parts in our DFT code, 2 runs (120 to 138 atoms): 221 to 280 s each on 60 vCPUs (Intel Xeon)."]}